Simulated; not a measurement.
{"formula": "Ni3Sn4", "space_group": "C2/m", "property": "the elastic constants, and the bulk, shear and Young's moduli, in a hybrid", "method": {"name": "small strains in a hybrid, starting from the crystal as relaxed in r²SCAN0", "program": "dft", "run_in": "r²SCAN0", "as_run": ["The DFT code strained the relaxed crystal in r²SCAN0. Its stresses are corrected for a coarse k-mesh by runs of r²SCAN. r²SCAN has next to no gap there, so that correction is rough. With unscreened exchange a metal's shear constants may be further off."], "in_general": "The crystal is strained slightly along each independent direction, in the hybrid that relaxed it and its own magnetic order. Each cell's atoms are relaxed on a coarse k-mesh, and r²SCAN's change of stress on a fine one corrects for that, except in a magnetic or correlated insulator, or where a strain nearly closes r²SCAN's gap. The moduli are Hill's means at 0 K. The DFT code relaxes the crystal and each strained cell's atoms, and gives the stresses. Our own scripts combine them and fit the constants.", "caveats": ["Those differ slightly, which adds to the error of any difference between the runs, and can by itself fail a check."]}, "caution": "Some of these results are doubtful; see the notes after them.", "structure": {"cell": {"a": 12.086, "b": 3.985, "c": 5.185, "beta": 105.09}, "sites": [["Ni", "2a", 0, 0, 0], ["Ni", "4i", 0.2154, 0, 0.3352], ["Sn", "4i", 0.172, 0, 0.8118], ["Sn", "4i", 0.4264, 0, 0.6853]], "relaxed_in": "r²SCAN0", "starting_structure": "a measured one from the Crystallography Open Database"}, "values": {"bulk_modulus_in_GPa": 125, "shear_modulus_in_GPa": 60, "Young's_modulus_in_GPa": 156}, "notes_on_the_results": {"notes": ["The DFT code strained the relaxed crystal in r²SCAN0. Its stresses are corrected for a coarse k-mesh by runs of r²SCAN. r²SCAN has next to no gap there, so that correction is rough. With unscreened exchange a metal's shear constants may be further off.", "Elastic constants in GPa (atoms relaxed under strains of about 2%, x along a and y in the plane of a and b): C₁₁ = 228, C₁₂ = 85.4, C₁₃ = 71.9, C₂₂ = 184, C₂₃ = 101, C₃₃ = 201, C₄₄ = 84.0, C₅₅ = 69.4, C₆₆ = 49.7, C₁₅ = −31.6, C₂₅ = 9.3, C₃₅ = −5.7, C₄₆ = 16.4.", "A polycrystal, by Hill's mean: bulk modulus 125 GPa, shear modulus 60.4 GPa, Young's modulus 156 GPa, Poisson's ratio 0.29.", "With 147 k-points on the coarse mesh in place of 100, the bulk and shear moduli are 124 and 59.8 GPa, and single strains' stiffnesses move by up to 19%.", "Held at the hybrid's lattice and not its own, and with its atoms relaxed, r²SCAN gives a bulk modulus of 130 GPa and a shear modulus of 60.6 GPa."], "on_the_method": {"caveats": ["With 147 k-points on the coarse mesh in place of 100, the bulk and shear moduli are 124 and 59.8 GPa, and single strains' stiffnesses move by up to 19%."]}}, "run_times": {"this_calculation": ["r²SCAN relaxation in a fixed cell for the elastic constants, 9 runs (7 atoms, 3,757 k-points): from 2.6 min (5 steps) to 7.8 min (6 steps) on 16 vCPUs, summing to 44 min.", "r²SCAN0 relaxation in a fixed cell for the elastic constants, 8 runs (7 atoms, 100 k-points): from 2.8 min (4 steps) to 10 min (6 steps) on 16 vCPUs, summing to 50 min.", "r²SCAN single point for the elastic constants, 16 runs (7 atoms): from 7 s (100 k-points) to 11 s (147 k-points) on 4 vCPUs (Intel Xeon), summing to 2.3 min.", "r²SCAN single point for the elastic constants, 8 runs (7 atoms, 3,757 k-points): 32 s to 2.1 min each on 16 vCPUs, summing to 9.0 min.", "r²SCAN0 single point for the elastic constants, 8 runs (7 atoms, 147 k-points): 82 s to 3.9 min each on 16 vCPUs, summing to 18 min.", "Together these used 33 vCPU-hours."]}}